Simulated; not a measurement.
{"formula": "ZrCl2", "space_group": "R3m", "property": "relaxed structure and ground state", "method": {"name": "vdW-DF3-opt2", "program": "VASP 6.6.1", "in_general": "The crystal is relaxed with density functional theory in VASP, a plane-wave PAW code, using vdW-DF3-opt2, a nonlocal van der Waals functional, with spin. DFT starts from a learned potential's guess (PET-MAD or PET-OMat) where that lies near the starting structure, and from the starting structure too where the guess goes far. A few collinear magnetic orders are tried wherever a moment survives, and the relaxation keeps the starting symmetry unless such an order lowers it. All this is at 0 K, for perfectly ordered crystals, without zero-point energy, spin–orbit coupling or a Hubbard U. VASP gives the energies, forces and stresses, and our own optimiser moves the atoms and the cell, with the stress corrected for the finite cutoff."}, "values": {"volume_Å3_per_atom": 21.1, "density_g_per_cm3": 4.25, "formation_energy_eV_per_atom": -1.919, "band_gap_eV": 0.8, "least_direct_gap_eV": 1.48, "magnetic_order": "none"}, "structure": {"cell": {"a": 3.378, "c": 19.218}, "sites": [["Zr", "3a", 0, 0, 0], ["Cl", "3a", 0, 0, 0.2441], ["Cl", "3a", 0, 0, 0.4225]], "relaxed_in": "vdW-DF3-opt2", "starting_structure": "a measured one from the Crystallography Open Database", "before_relaxation": {"space_group": "R3m", "cell": {"a": 3.382, "c": 19.38}, "sites": [["Zr", "3a", 0, 0, 0], ["Cl", "3a", 0, 0, 0.246], ["Cl", "3a", 0, 0, 0.421]]}}, "measured": ["Measured at an unlisted temperature: a = 3.382 Å and c = 19.380 Å (Vestnik Moskovskogo Universiteta, Khimiya 14, 67, 1973; COD 1530902). The relaxed volume is 1.1% smaller. In the measured cell, the relaxed fractional coordinates put every atom within 0.04 Å of its measured place."], "notes_on_the_results": {"notes": ["Relaxed ZrCl₂: space group R3m, 3 atoms in the primitive cell, 21.10 Å³ per atom, 4.25 g/cm³", "Neighbours: Zr has 6 Cl at 2.60 Å and 6 Zr at 3.38 Å [ZrCl₆ trigonal prism]. Cl1 has 3 Zr at 2.60 Å. Cl2 has 3 Zr at 2.60 Å.", "The strongest bonds, judged by their lengths, form layers, and the shortest contact between those is Cl–Cl at 3.56 Å.", "Formation energy: −1.919 eV per atom, from hcp Zr (space group P6_3/mmc) and Cl₂ molecules.", "Magnetism: no moments. No lower state came from starting with parallel or opposed spins.", "Band gap (vdW-DF3-opt2): 0.80 eV, indirect, from a point near k = (0.33, 0.34, 0.5) to a point near k = (0.13, 0.13, 0). The least direct gap is 1.48 eV, at the zone-boundary point k = (0, 0, 1.5). Here k is in the reciprocal axes of the conventional cell."]}, "run_times": {"this_calculation": ["VASP, vdW-DF3-opt2 single point, 4 runs (light settings): from 9 s (3 atoms, 81 k-points) to 33 s (6 atoms, 64 k-points, spin-polarised) on 16 vCPUs (Intel Xeon), summing to 69 s.", "The learned potential PET-OMat, finite-difference Hessian to precondition DFT's relaxation, 2 runs (3 atoms): 11 s each on 4 vCPUs (AMD EPYC).", "VASP, vdW-DF3-opt2 relaxation, 2 runs (3 atoms): 51 s (432 k-points, 3 steps) and 2.1 min (196 k-points, 6 steps) on 16 vCPUs (Intel Xeon).", "VASP, vdW-DF3-opt2 single point with band energies (3 atoms, 432 k-points, bands at 257 k-points): 46 s on 16 vCPUs (AMD EPYC).", "Together these used 80 vCPU-minutes."]}}